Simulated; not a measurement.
{"formula": "C9H6Cl4N4O2", "space_group": "P-1", "property": "relaxed structure and formation energy", "method": {"name": "r²SCAN+rVV10", "program": "dft", "known_error": "On molecular and organic crystals with hydrogen in our tests, none with a Hubbard U, it put 14 formation energies 0.1 eV per atom below their measured enthalpies, and made volumes 5% too small, on average. Its competing phases and elements may have used any of our builds. Put on one zero, their energies agreed within 0.13 meV per atom in nine of ten, but about one magnetic run in fifty ended in another state."}, "notes": ["The hull is built from a list of measured and predicted phases of these elements, in the same method. Most of those were relaxed by a learned potential and then loosely by DFT, which in a few left the potential's cell as it was.", "The formation energy leaves out zero-point energy, which matters with so much hydrogen, and in our tests those of compounds rich in N–H bonds lay 0.06 to 0.19 eV per atom below their measured enthalpies.", "The cohesive energy is relative to free atoms, and not to free molecules.", "An organic compound can lie far above the hull and still keep, since its bonds change only over high barriers.", "The groups are judged by their atoms' distances, and leave out bonds to metals.", "A label such as C1 counts that element's sites, in the structure's order.", "The formation energy is relative to graphite, H₂ molecules, O₂ molecules, N₂ molecules and Cl₂ molecules.", "Our list of phases has no other structure of this formula, so none was compared."], "caution": "Some of these results are doubtful; see the notes after them.", "structure": {"cell": {"a": 7.032, "b": 7.791, "c": 11.474, "alpha": 101.56, "beta": 102.42, "gamma": 95.63}, "sites": [["C", "2i", 0.0018, 0.091, 0.3527], ["C", "2i", 0.079, 0.5267, 0.7313], ["C", "2i", 0.0976, 0.5608, 0.273], ["C", "2i", 0.1419, 0.6642, 0.8485], ["C", "2i", 0.148, 0.0064, 0.1811], ["C", "2i", 0.1566, 0.0385, 0.7063], ["C", "2i", 0.1599, 0.1439, 0.8222], ["C", "2i", 0.156, 0.4854, 0.1574], ["C", "2i", 0.1545, 0.1155, 0.2965], ["H", "2i", 0.0077, 0.2653, 0.0074], ["H", "2i", 0.0067, 0.1731, 0.4417], ["H", "2i", 0.2901, 0.9413, 0.0429], ["H", "2i", 0.3157, 0.3414, 0.9688], ["H", "2i", 0.4181, 0.1097, 0.1652], ["H", "2i", 0.4298, 0.2935, 0.8492], ["O", "2i", 0.291, 0.772, 0.8843], ["O", "2i", 0.305, 0.5298, 0.1266], ["N", "2i", 0.0049, 0.3538, 0.09], ["N", "2i", 0.0074, 0.1203, 0.8739], ["N", "2i", 0.2915, 0.028, 0.1219], ["N", "2i", 0.3106, 0.273, 0.8831], ["Cl", "2i", 0.2143, 0.4966, 0.6268], ["Cl", "2i", 0.2376, 0.725, 0.3857], ["Cl", "2i", 0.3522, 0.0727, 0.6405], ["Cl", "2i", 0.3547, 0.2778, 0.3659]], "relaxed_in": "r²SCAN+rVV10", "before_relaxation": {"source": "a measured one from the Crystallography Open Database", "space_group": "P-1", "cell": {"a": 7.182, "b": 7.834, "c": 11.645, "alpha": 101.98, "beta": 101.52, "gamma": 97.21}, "sites": [["C", "2i", 0.0071, 0.0897, 0.3533], ["C", "2i", 0.0783, 0.5277, 0.7323], ["C", "2i", 0.0966, 0.5584, 0.2723], ["C", "2i", 0.1442, 0.6648, 0.8498], ["C", "2i", 0.1513, 0.0084, 0.184], ["C", "2i", 0.1513, 0.0402, 0.7062], ["C", "2i", 0.1538, 0.1442, 0.8207], ["C", "2i", 0.154, 0.4838, 0.1576], ["C", "2i", 0.1584, 0.1146, 0.2987], ["H", "2i", 0.003, 0.286, 0.0263], ["H", "2i", 0.011, 0.159, 0.428], ["H", "2i", 0.288, 0.959, 0.0628], ["H", "2i", 0.31, 0.323, 0.9471], ["H", "2i", 0.404, 0.094, 0.1595], ["H", "2i", 0.415, 0.295, 0.8522], ["O", "2i", 0.293, 0.7709, 0.8849], ["O", "2i", 0.3026, 0.5276, 0.1291], ["N", "2i", 0.0018, 0.3532, 0.0903], ["N", "2i", 0.0035, 0.12, 0.872], ["N", "2i", 0.2936, 0.0313, 0.1258], ["N", "2i", 0.3039, 0.2763, 0.8814], ["Cl", "2i", 0.212, 0.4988, 0.6287], ["Cl", "2i", 0.2383, 0.7225, 0.3849], ["Cl", "2i", 0.3466, 0.0739, 0.6427], ["Cl", "2i", 0.3587, 0.277, 0.37]]}}, "values": {"formation_energy_eV_per_atom": -0.272, "energy_above_hull_meV_per_atom": 193, "cohesive_energy_eV_per_atom": 4.81, "band_gap_eV": 1.08, "gap_is_direct": false, "least_direct_gap_eV": 1.18, "density_g_per_cm3": 1.92, "volume_Å3_per_atom": 11.9, "magnetic_order": "none", "covalent_groups_of_non_metals_per_formula_unit": {"C5H5Cl2N3": 1, "C4HCl2NO2": 1}, "dimensions_of_bonding": 0, "is_polar": false, "nearest_neighbours_Å": {"H–N": 1.01, "C–H": 1.08, "C–O": 1.22, "C–C": 1.34, "C–N": 1.35, "C–Cl": 1.68}, "neighbours": {"C1": "1 H at 1.08 Å and 2 C at 1.38 Å (C–C–C 119°)", "C2, C3, C6 and C9": "2 C at 1.34 to 1.50 Å (108 to 120° apart) and 1 Cl at 1.68 to 1.73 Å", "C4 and C8": "1 O at 1.22 Å, 1 N at 1.38 Å and 1 C at 1.49 to 1.50 Å", "C5 and C7": "2 N at 1.35 Å and 1 C at 1.41 Å", "H1": "1 N at 1.06 Å, facing 1 N at 1.71 Å (N–H···N 179°)", "H2": "1 C at 1.08 Å", "H3, H4 and H6": "1 N at 1.01 Å, facing 1 O at 2.02 to 2.14 Å (N–H···O 144 to 179°)", "H5": "1 N at 1.01 Å, facing 1 O at 2.39 Å (N–H···O 138°)", "O1 and O2": "1 C at 1.22 Å", "N1": "1 H at 1.06 Å and 2 C at 1.38 Å (C–N–C 111°)", "N2": "2 C at 1.35 Å (121° apart)", "N3 and N4": "2 H at 1.01 Å (117 to 118° apart) and 1 C at 1.35 Å", "Cl1, Cl2, Cl3 and Cl4": "1 C at 1.68 to 1.73 Å"}, "lowest_mixture_of_other_formulas": [{"formula": "NH4Cl", "space_group": "P-43m", "share_of_atoms": 0.36, "formation_energy_eV_per_atom": -0.706, "structure_is_from": "the Materials Project"}, {"formula": "C", "share_of_atoms": 0.287}, {"formula": "C2Cl6", "space_group": "Pnma", "share_of_atoms": 0.133, "formation_energy_eV_per_atom": -0.301, "structure_is_from": "the Materials Project"}, {"formula": "CO2", "space_group": "Pa-3", "share_of_atoms": 0.12, "formation_energy_eV_per_atom": -1.384, "structure_is_from": "the Materials Project"}, {"formula": "N2", "space_group": "P4_2/mnm", "share_of_atoms": 0.1, "formation_energy_eV_per_atom": -0.047, "structure_is_from": "the Materials Project"}], "energy_above_that_mixture_meV_per_atom": 193}, "measured": ["Measured at 123 K: a = 7.182 Å, b = 7.834 Å, c = 11.645 Å, α = 101.98°, β = 101.52° and γ = 97.21° (Pilati and Cozzi, CrystEngComm, 2011; COD 7206223). The relaxed volume is 3.8% smaller. In the measured cell, the relaxed fractional coordinates put every atom but H within 0.06 Å of its measured place, and every H within 0.26 Å. A measured place of H is often rough, above all where it was found with X-rays, which hardly see H and put it too near the atom that it is bonded to."], "notes_on_the_results": {"notes": ["DFT reaches this structure both by itself and after a learned potential has taken the relaxation's first steps. No distortion of lower symmetry was looked for, except any that an order of spins or orbitals brings, so the crystal may be unstable against one.", "The strongest bonds, judged by their lengths, form separate C₅H₅N₃Cl₂ and C₄HO₂NCl₂ groups, and the shortest contact between those is H–N at 1.71 Å. Between atoms other than H it is N–N at 2.77 Å.", "No moments survive from a start with parallel spins.", "The band gap is indirect, from the zone-boundary point k = (0.5, −0.5, 0) to the zone-boundary point k = (0, 0.5, −0.5). The least direct gap lies at the zone-boundary point k = (−0.5, 0.5, 0.5). Here k is in the reciprocal axes of the conventional cell.", "In our tests on crystals of molecules, so narrow a gap in r²SCAN+rVV10 was typically 25 to 40% narrower than HSE06's, which may itself be too narrow."]}, "run_times": {"relaxation_and_ground_state": ["The learned potential PET-MAD, first guess at the structure, which DFT may not use (50 atoms): 29 s on 4 vCPUs (AMD EPYC).", "r²SCAN+rVV10 single point, 2 runs (50 atoms, 18 k-points, spin-polarised): 10 s each on 16 vCPUs (AMD EPYC).", "r²SCAN+rVV10 relaxation, 5 runs (50 atoms): from 10 s (12 k-points, 5 steps) to 45 s (36 k-points, 13 steps) on 16 vCPUs, summing to 2.2 min.", "r²SCAN+rVV10 single point with band energies, 2 runs (50 atoms, 18 k-points): 29 s (bands at 81 k-points) and 33 s (bands at 52 k-points) on 16 vCPUs (Intel Xeon).", "Together these used 58 vCPU-minutes."]}}